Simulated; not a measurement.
{"formula": "Ta3NbPt", "space_group": "P2_1/m", "property": "optical response and colour of a metal", "method": {"name": "r²SCAN", "program": "dft", "known_error": "In our tests on 21 metals, its reflectance near 633 nm missed the measured one by 4 percentage points in the median, but by 19 to 28 in copper, TiN and AuAl₂, and in an earlier test by 38 in VN."}, "notes": ["The spectrum is that of independent particles, without local fields or spin–orbit coupling. The free electrons' damping isn't calculated, but taken as 0.1 eV. The transitions between bands are smeared by 0.1 eV, and their lifetimes, which would smooth peaks and dips, are left out.", "A reflectance is a flat surface's at normal incidence, and the colour is that of its mirror reflection in daylight. They and ε are means over polarisations. The film is free-standing and has that mean ε, and the sunlight is AM1.5G. The sphere is far smaller than the wavelength, and a value for a range is a mean over photon energy.", "The lowest plasmon is taken as the first energy at which ε₁ rises through zero with an ε₂ under 2, or under 5 if that zero is sharp. The strongest peak of energy loss can lie far higher. Over 8 eV ε₁ often grazes zero, so the plasmon can be many eV wide, and another zero could have counted. Its energy hasn't been tested against measurement."], "structure": {"cell": {"a": 7.122, "b": 3.377, "c": 7.215, "beta": 90.51}, "sites": [["Ta", "2e", 0.1488, 0.25, 0.0482], ["Ta", "2e", 0.3464, 0.25, 0.4462], ["Ta", "2e", 0.7522, 0.25, 0.2599], ["Nb", "2e", 0.5497, 0.25, 0.8482], ["Pt", "2e", 0.9484, 0.25, 0.6622]], "relaxed_in": "r²SCAN", "starting_structure": "a calculated one from the Alexandria database"}, "values": {"unscreened_plasma_energy_of_free_electrons_eV": 4.23, "least_unscreened_plasma_energy_over_polarisations_eV": 3.5, "polarisation_of_plasmon_and_onset": "in the direction in which the crystal conducts best", "lowest_plasmon_eV": 21.89, "interband_onset_eV": null, "reflectance_percent": {"450 nm": 54, "550 nm": 60, "633 nm": 63, "650 nm": 64}, "permittivity_at_633_nm": {"ε1": -6.3, "ε2": 27}, "interband_ε2": {"0.5 eV": 130, "0.75 eV": 86, "1 eV": 54, "1.25 eV": 41, "1.5 eV": 33, "2 eV": 26, "3 eV": 17, "5 eV": 15}, "plasmonic_quality_−ε1/ε2_at_633_nm": 0.24, "colour_CIELAB": {"L*": 82, "a*": 0, "b*": 5, "C*": 5}, "sunlight_absorbed_by_an_opaque_piece_percent": 35, "daylight_through_a_10_nm_film_percent": 18, "width_of_hyperbolic_range_eV": 0.0, "absorption_of_a_small_sphere_in_water_um2_per_um3": {"400 to 700 nm": 13, "700 to 1350 nm": 3.7}, "mean_interband_ε2_from_800_to_2500_nm": 64}, "ground_state": {"method": "r²SCAN", "program": "dft", "energy_above_hull_meV_per_atom": 76, "magnetic_order": "none"}, "notes_on_the_results": {"notes": ["The free electrons' plasma energy is 4.23 eV (4.9 along b, 4.1 at 44° from c and 3.5 at 44° from a). The plasmon is given for light polarised in the direction in which the crystal conducts best. With the transitions between bands, the lowest plasmon lies at 21.89 eV, where that polarisation's ε₁ rises through zero and ε₂, with the free electrons' part, is 0.65.", "For light polarised in the direction in which the crystal conducts best, the ε₂ of the transitions between bands is already over 1 at 0.3 eV, the lowest energy that is looked at, so no onset is given. A clear window, in which it stays under 1 just above the plasmon, is looked for only where the plasmon lies under 5 eV.", "At 633 nm, depending on the polarisation, the reflectance runs from 61 to 64%, a contrast of 2 points by the unrounded values.", "The absorption of a small sphere of it in water has no strong, clear peak between 0.5 and 5 eV, but rises to 35 μm² per μm³ by 5 eV. The sphere's plasmon needs ε₁ near −3.5 and a small ε₂.", "From 2.97 eV to 5.05 eV, ε₁ is negative for one polarisation and positive for another. But to count as hyperbolic it has to be larger in size than ε₂ in both, and no such range is 0.05 eV wide. Within that stretch it comes nearest at 4.24 eV, where ε is −1.0 + 13i along b and 1.1 + 14i nearly perpendicular to the ab plane."]}, "run_times": {"this_property": ["r²SCAN single point with independent-particle optics (10 atoms, 324 k-points, 174 bands, k·p interpolation between the k-points): 4.0 min on 4 vCPUs (AMD EPYC)."]}}